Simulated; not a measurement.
{"formula": "K2TcI4Br2", "space_group": "C2/m", "property": "refractive index and optical absorption", "method": {"name": "r²SCAN+rVV10 by independent particles, moved to HSE06's gap, without excitons, local fields, phonons or spin–orbit coupling", "program": "dft", "known_error": "We have no test on magnets, and in our tests on 54 other crystals with direct gaps over 1.2 eV, it missed the refractive index measured below the gap by 3% on average."}, "notes": ["In a magnet one shift for all transitions is crude, and those within an ion's own shell, which colour many such crystals, are missing. If p, d or f levels of I form a band edge, spin–orbit coupling mixes them, which can brighten a weak or forbidden transition, though not one that parity forbids, and can shrink the spread between polarisations.", "Spin–orbit coupling, which is left out, may change the gap and this spectrum.", "The onsets share the error of HSE06's gap. In our one test on a magnet of a 4d or 5d metal HSE06's gap was about 2 eV wider than the measured one, and in 44 magnetic insulators of 3d metals it missed by 0.7 eV on average.", "The remaining notes are on the crystal's structure and ground state.", "Without a U, the gap in r²SCAN+rVV10 of a compound with moments on an open d shell can be several times too narrow.", "r²SCAN+rVV10 can choose the wrong magnetic order, or give one to a crystal that really has none."], "values": {"refractive_index_at_long_wavelengths": 2.28, "electronic_permittivity": 5.19, "refractive_index_at_589_nm": 2.81, "refractive_index_at_589_nm_by_polarisation": {"at 15° from a": 2.51, "along b": 2.8, "at 59° from c": 3.08}, "birefringence_at_long_wavelengths": 0.17, "birefringence_at_589_nm": 0.568, "abbe_number": null, "onset_of_direct_absorption_at_1_per_μm_eV": 2.17, "onset_above_band_gap_eV": 0.28, "onset_of_direct_absorption_at_10_per_μm_eV": 2.31, "direct_absorption_at_589_nm_per_μm": 0.27, "efficiency_of_an_ideal_solar_cell_0.5_μm_thick_by_direct_absorption_percent": 17.0}, "structure": {"cell": {"a": 10.25, "b": 11.453, "c": 7.442, "beta": 133.24}, "sites": [["K", "4h", 0, 0.226, 0.5], ["Tc", "2a", 0, 0, 0], ["I", "4g", 0, 0.2401, 0], ["I", "4i", 0.2984, 0, 0.4941], ["Br", "4i", 0.1937, 0, 0.9049]], "relaxed_in": "r²SCAN+rVV10", "starting_structure": "a calculated one from the Alexandria database"}, "ground_state": {"method": "r²SCAN+rVV10", "program": "dft", "energy_above_hull_meV_per_atom": 6, "magnetic_order": "antiferromagnetic"}, "notes_on_the_results": {"notes": ["Every transition is moved up by 0.70 eV, which makes the least direct gap 1.89 eV, as in HSE06. That is also its band gap.", "The transition across r²SCAN+rVV10's least direct gap is forbidden or nearly so: its Kane energy 2|p|²/m is under 0.01 eV. The first transition at that point whose mean Kane energy is 1 eV or more lies 1.22 eV higher.", "Some polarisation reaches 1 per μm at 2.13 eV, and at 2.26 eV all of them do, a spread of 0.13 eV. The first polarisation lies at 54° from c and the last at 12° from a, 89° apart.", "Up to 9 eV, the mean ε₂, smoothed by 0.1 eV, has 6 peaks, of which the lowest in energy and the most prominent are 4.9 at 2.5 eV, 4.7 at 3.2 eV, 4.4 at 3.9 eV and 2.7 at 5.3 eV.", "Light of 589 nm lies above the direct gap, so the index there is the real part of a complex one, which we haven't tested and which can change fast with the wavelength. The mean index doesn't rise from 656 nm to 486, where it is 2.59 and 2.27, so it has no Abbe number.", "Sunlight (AM1.5G) offers 17.3 mA/cm² above the band gap of 1.89 eV, of which a film 500 nm thick on a mirror, with no reflection at its front, absorbs 11.7. With only the radiative loss of a perfect absorber with that gap, a film's efficiency would be 17.0%."]}, "run_times": {"this_property": ["HSE06 single point with band energies (18 atoms, 12 k-points, bands at 7 k-points, spin-polarised): 61 s on 32 vCPUs (Intel Xeon).", "r²SCAN+rVV10 single point with independent-particle optics (18 atoms, 64 k-points, 233 bands, k·p interpolation between the k-points, spin-polarised): 3.2 min on 16 vCPUs (Intel Xeon).", "r²SCAN+rVV10 single point with independent-particle optics (18 atoms, 64 k-points, 1 k-point for the optics, 41 empty bands, spin-polarised): 72 s on 16 vCPUs (Intel Xeon).", "Together these used 1.7 vCPU-hours."]}}